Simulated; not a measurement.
{"formula": "BaSrNbWO6", "space_group": "F-43m", "property": "magnetic ordering temperature, exchange couplings and magnons", "method": {"name": "r²SCAN linear response, with a classical Monte Carlo", "program": "The DFT code and UppASD 6.0.2", "known_error": "On insulators it came within a fifth of the measured ordering temperature for 10 of 16 in our first test, but within a quarter for only 3 of 11 in a second, where it gave 0.5 to 5 times the measured one."}, "notes": ["The spins are turned slightly, with all the electrons free to relax, and the energy is mapped on E = −Σ J e·e over pairs of unit vectors, so a positive J favours parallel spins.", "The response is on a k-mesh of 432 points, with 212 empty bands and a smearing of 0.1 eV.", "The response leaves out the U with which the crystal was relaxed.", "The Curie–Weiss temperature is much rougher than an ordering temperature, and can have the wrong sign where couplings compete.", "The values leave out spin–orbit coupling.", "The remaining notes are on the crystal's structure and ground state.", "The gap in r²SCAN+U may be too narrow, but a U on Mo or W can also open a gap in a crystal that is really a metal.", "The magnetic orders were compared without spin–orbit coupling, which is strong on W, and can change which is lowest.", "r²SCAN+U can choose the wrong magnetic order, or give one to a crystal that really has none."], "caution": "Some of these results are doubtful; see the notes after them.", "structure": {"cell": {"a": 8.157}, "sites": [["Ba", "4a", 0, 0, 0], ["Sr", "4b", 0.5, 0.5, 0.5], ["Nb", "4c", 0.25, 0.25, 0.25], ["W", "4d", 0.75, 0.75, 0.75], ["O", "24g", 0.0058, 0.25, 0.25]], "relaxed_in": "r²SCAN+U (U = 3 eV on W)", "starting_structure": "a calculated one from the Materials Project"}, "values": {"neel_temperature_K": null}, "ground_state": {"method": "r²SCAN+U", "program": "dft", "energy_above_hull_meV_per_atom": 55, "magnetic_order": "antiferromagnetic"}, "notes_on_the_results": {"notes": ["Since this calculation closes the gap, none of the figures below is given as a value.", "In this calculation it is a metal, although the ground state has a gap, so what follows are a metal's couplings and may be far from the insulator's. Its spins are W 2.15 μB, with what they induce around them.", "The chief couplings in meV, each with the first atom's number of such neighbours and how their spins lie: W–W −67.4 (4 at 5.77 Å, parallel), −12.7 (8 at 5.77 Å, opposed), +46.2 (4 at 8.16 Å, parallel), +5.8 (2 at 8.16 Å, parallel), +14.4 (4 at 11.54 Å, parallel), −0.4 (8 at 11.54 Å, parallel). They are chosen by strength, number and nearness, and the strongest left out is W–W −18.8 (8 at 12.90 Å, parallel), −0.4 (16 at 12.90 Å, opposed).", "All of one atom's couplings add up to: W +30.0 meV. In such a sum each counts as positive where it favours this order. The model fades them out between 7 and 14 Å, and each sum is of the faded ones, though the chief couplings are given whole. Pairs that the crystal's symmetry relates have different couplings in this order, which no Heisenberg model on a rigid lattice would give. The couplings are therefore averaged, and then add up to: W +327 meV. In the model, parallel spins lie 256 meV per spin above this order, with the structure held.", "In the model this order is stable against every small turn, so no spiral, canting or other order lies lower. That is for the averaged couplings. With those that were calculated, a small turn lowers this order's energy markedly, so a canted state or another order may lie lower.", "In a classical Monte Carlo (UppASD) it orders at 915 K, against 1260 K in mean field. The Curie–Weiss temperature is −719 K.", "Magnons, by UppASD's linear spin-wave theory without anisotropy: their band is 462 meV wide, and long waves travel at 220 km/s in the fastest direction and 160 in the slowest. The higher magnons would be broadened by the electrons' spin flips.", "Since the couplings that were calculated leave this order far from stable, neither its ordering temperatures nor its magnons count as values.", "The remaining notes are on the crystal's structure and ground state.", "The lowest calculated mixture of competing phases rests on the fitted energy of W, with which that metal's compounds are usually off by 0.1 eV for each of its atoms, and seldom by over 0.3. Alloys and other metal-rich compounds of W are left out in r²SCAN+U, and one of them might lower the mixture."]}, "run_times": {"this_property": ["r²SCAN single point (20 atoms, 64 k-points, spin-polarised, light settings): 18 s on 4 vCPUs (AMD EPYC).", "r²SCAN single point with exchange couplings (20 atoms, 432 k-points, spin-polarised): 20 min on 16 vCPUs (AMD EPYC).", "UppASD, classical Heisenberg Monte Carlo temperature scan with the model's ground state and spin waves (2 spins and 78 couplings per cell, supercells of some thousands of spins): 27 s on 16 vCPUs (AMD EPYC).", "Together these used 5.6 vCPU-hours."]}}